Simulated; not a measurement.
{"material": "amorphous Nd₂O₃ on Si", "family": "amorphous insulators on silicon, germanium and other cubic channels", "design": {"channel": "Si", "host": "Nd", "guest": null, "share": 0.5, "nitrogen": 0}, "what": "one periodic stack of amorphous Nd₂O₃ and Si(001), with two interfaces", "formula": "Nd42O79Si88", "method": "A stack is periodic, with two abrupt interfaces on Si(001), and has no native oxide, interlayer, hydrogen or fixed charge. The insulator has just enough extra anions to take the electrons of the faces' cut bonds. The insulator was melted and quenched between the faces by the learned potential PET-MAD, with every mass set to 25 u, under restraints that keep the channel whole, its back bonds free of anions, the anions apart and the film unpolarised. Then r²SCAN relaxed it for up to about eight steps at one k-point, with the channel's inner planes held, and lined up the two sides by the potentials at their atoms. The insulator's edges are medians over 6 cells of the glass alone, which PET-MAD quenched and r²SCAN relaxed. They are from PBE0 with 1/ε∞ of exact exchange, in one snapshot of PET-MAD's zero-point and 300 K vibrations. The channel's edges are HSE06's at r²SCAN's lattice, with the valence edge raised as spin–orbit coupling raises r²SCAN's. The code is our DFT code, but for the channel's lattice and spin–orbit shift and the glass's ε∞, which are VASP's.", "check_against_measurements": {"summary": "This method failed its check, against internal photoemission from one group on 12 channels and photoemission from seven groups on silicon. Between channels, a change in the insulator's conduction edge over the channel's valence edge was 0.68 eV off (root mean square), where 0.5 was allowed and predicting no change gives 0.70. A change of insulator was 0.69 eV off for electrons, against 0.64, and 0.87 for holes, against 0.92. Without silica, both were about twice as far off as predicting no change. Against internal photoemission, the conduction edges of insulators other than silica lay 0.5 eV too low on silicon, on average, and 0.5 eV too high on germanium. Barriers for holes were 0.7 eV too high on average, and Al₂O₃'s and HfO₂'s on silicon 0.9 to 2.3 eV too high. Nine of the alloy channels weren't compared, SiGe among them. The channel's gap, which the barrier for electrons subtracts, is unchecked, as are the density, the permittivity and the bonds.", "properties": {}}, "known_limit": "Where our DFT code holds a lanthanide's 4f shell in the core, it uses pslibrary's PAW files with an added f projector. That projector was set by agreement with VASP, so a repeat in VASP isn't wholly independent.", "caveats": ["The potential feels no long-range field, and it sets where the ions near the interface end up, and so the interface's dipole. Melting eight pairs again in r²SCAN moved their mean barriers by up to 0.7 eV, and the standard errors leave that out.", "A stack has a gap if r²SCAN gives it over 0.3 eV at its one k-point. The others are averaged in, and the mean is unsound if they are the majority.", "The learned potential treated Nd as La. DFT has Nd with its 4f shell in the core, so the edges leave out any 4f levels.", "By our own rule, a cell is partly crystallised if its cations' strongest Bragg peak is over half a perfect crystal's. Glassy ones have 0.15 to 0.4 of it, and some lie between.", "The hybrid's gaps of these glasses can miss those of real films by about 2 eV either way. Silica's is 9.9 eV against a measured 8.9 (Afanas'ev and Stesmans, 2000)."], "this_stack": {"electron_barrier_ev": 1.423, "hole_barrier_ev": 2.413, "r2scan_gap_at_one_k_point_ev": 1.156}, "mean_of_all_stacks": {"electron_barrier_ev": 1.434, "hole_barrier_ev": 2.401, "percent_with_a_gap": 100.0}, "partly_crystallised": false, "strongest_bragg_peak_of_the_cations": 0.313, "mean_atom_of_the_channel_faces": {"bonds_to_insulator_anions": 2.0, "bonds_to_insulator_cations": 0.0, "bonds_along_the_face": 0.0, "share_with_under_four_bonds": 0.0}, "largest_force_left_ev_angstrom": 0.022, "quench_ps": 13.8, "structure_from_learned_potential": {"lattice_angstrom": [[10.88, 0.0, 0.0], [0.0, 10.88, 0.0], [0.0, 0.0, 34.386]], "sites_fractional": [["Si", 0.9848, 0.9697, 0.3954], ["Si", 0.2763, 0.2653, 0.3953], ["Si", 0.021, 0.5156, 0.3945], ["Si", 0.2249, 0.7243, 0.3956], ["Si", 0.5271, 0.0171, 0.3924], ["Si", 0.7273, 0.2278, 0.3992], ["Si", 0.4804, 0.4744, 0.3955], ["Si", 0.7733, 0.7705, 0.393], ["Si", 0.13, 0.3725, 0.3564], ["Si", 0.3795, 0.1234, 0.3555], ["Si", 0.1267, 0.8699, 0.3552], ["Si", 0.3752, 0.6221, 0.3574], ["Si", 0.6269, 0.3708, 0.3573], ["Si", 0.8773, 0.1244, 0.3592], ["Si", 0.6324, 0.8761, 0.3538], ["Si", 0.8772, 0.622, 0.3558], ["Si", 0.0004, 0.2492, 0.3178], ["Si", 0.2506, 0.9998, 0.3168], ["Si", 0.9992, 0.7486, 0.3157], ["Si", 0.251, 0.5003, 0.3163], ["Si", 0.5016, 0.2504, 0.316], ["Si", 0.7548, 0.0042, 0.3159], ["Si", 0.4998, 0.7492, 0.3172], ["Si", 0.7491, 0.4983, 0.3172], ["Si", 0.125, 0.125, 0.2768], ["Si", 0.375, 0.375, 0.2768], ["Si", 0.125, 0.625, 0.2768], ["Si", 0.375, 0.875, 0.2768], ["Si", 0.625, 0.125, 0.2768], ["Si", 0.875, 0.375, 0.2768], ["Si", 0.625, 0.625, 0.2768], ["Si", 0.875, 0.875, 0.2768], ["Si", 0.0, 0.0, 0.2373], ["Si", 0.25, 0.25, 0.2373], ["Si", 0.0, 0.5, 0.2373], ["Si", 0.25, 0.75, 0.2373], ["Si", 0.5, 0.0, 0.2373], ["Si", 0.75, 0.25, 0.2373], ["Si", 0.5, 0.5, 0.2373], ["Si", 0.75, 0.75, 0.2373], ["Si", 0.125, 0.375, 0.1977], ["Si", 0.375, 0.125, 0.1977], ["Si", 0.125, 0.875, 0.1977], ["Si", 0.375, 0.625, 0.1977], ["Si", 0.625, 0.375, 0.1977], ["Si", 0.875, 0.125, 0.1977], ["Si", 0.625, 0.875, 0.1977], ["Si", 0.875, 0.625, 0.1977], ["Si", 0.0, 0.25, 0.1582], ["Si", 0.25, 0.0, 0.1582], ["Si", 0.0, 0.75, 0.1582], ["Si", 0.25, 0.5, 0.1582], ["Si", 0.5, 0.25, 0.1582], ["Si", 0.75, 0.0, 0.1582], ["Si", 0.5, 0.75, 0.1582], ["Si", 0.75, 0.5, 0.1582], ["Si", 0.125, 0.125, 0.1186], ["Si", 0.375, 0.375, 0.1186], ["Si", 0.125, 0.625, 0.1186], ["Si", 0.375, 0.875, 0.1186], ["Si", 0.625, 0.125, 0.1186], ["Si", 0.875, 0.375, 0.1186], ["Si", 0.625, 0.625, 0.1186], ["Si", 0.875, 0.875, 0.1186], ["Si", 0.0001, 0.0019, 0.0803], ["Si", 0.2489, 0.2504, 0.0765], ["Si", 0.0073, 0.4962, 0.0771], ["Si", 0.2519, 0.7469, 0.0797], ["Si", 0.5028, 0.0001, 0.0779], ["Si", 0.7476, 0.2507, 0.0797], ["Si", 0.4985, 0.5056, 0.0793], ["Si", 0.753, 0.7439, 0.0777], ["Si", 0.1275, 0.3732, 0.0328], ["Si", 0.3799, 0.1274, 0.037], ["Si", 0.129, 0.8769, 0.0428], ["Si", 0.3726, 0.625, 0.0377], ["Si", 0.6318, 0.388, 0.0412], ["Si", 0.8708, 0.1226, 0.0412], ["Si", 0.6252, 0.8683, 0.0385], ["Si", 0.8873, 0.6235, 0.0371], ["Si", 0.9741, 0.2559, 0.9988], ["Si", 0.2651, 0.9784, 0.0012], ["Si", 0.9998, 0.7707, 0.0005], ["Si", 0.2753, 0.4864, 0.9934], ["Si", 0.4924, 0.2828, 0.0028], ["Si", 0.7737, 0.9707, 0.0018], ["Si", 0.4775, 0.7703, 0.9987], ["Si", 0.7815, 0.4804, 0.9989], ["Nd", 0.9029, 0.2715, 0.8411], ["Nd", 0.9571, 0.5343, 0.5477], ["O", 0.4513, 0.4378, 0.8783], ["O", 0.1434, 0.9465, 0.5119], ["O", 0.5366, 0.5299, 0.435], ["O", 0.9442, 0.6705, 0.8331], ["O", 0.3855, 0.3802, 0.9863], ["O", 0.3544, 0.4238, 0.6448], ["O", 0.9891, 0.1834, 0.9583], ["O", 0.6406, 0.6627, 0.7795], ["O", 0.7272, 0.1852, 0.7982], ["Nd", 0.2221, 0.4217, 0.8815], ["O", 0.2843, 0.6482, 0.8664], ["Nd", 0.6434, 0.8682, 0.9034], ["O", 0.8909, 0.8768, 0.9921], ["O", 0.5152, 0.7238, 0.9554], ["Nd", 0.6848, 0.8703, 0.6908], ["O", 0.8824, 0.8654, 0.409], ["O", 0.0488, 0.7232, 0.5527], ["O", 0.8094, 0.619, 0.5861], ["O", 0.6986, 0.8948, 0.842], ["O", 0.2633, 0.3154, 0.7226], ["Nd", 0.5014, 0.746, 0.458], ["O", 0.3638, 0.6605, 0.7749], ["O", 0.0597, 0.6013, 0.7457], ["Nd", 0.0343, 0.0263, 0.7502], ["O", 0.5354, 0.4298, 0.7974], ["Nd", 0.4061, 0.1584, 0.7333], ["Nd", 0.4074, 0.6286, 0.643], ["O", 0.9945, 0.235, 0.7102], ["Nd", 0.8965, 0.1424, 0.6534], ["Nd", 0.356, 0.8284, 0.734], ["Nd", 0.5366, 0.515, 0.9322], ["O", 0.1195, 0.6227, 0.4075], ["O", 0.8524, 0.7367, 0.6693], ["Nd", 0.6672, 0.9873, 0.7855], ["O", 0.2343, 0.0183, 0.7166], ["O", 0.1942, 0.4535, 0.8171], ["Nd", 0.4072, 0.1088, 0.9264], ["Nd", 0.1674, 0.6707, 0.8084], ["O", 0.2507, 0.7727, 0.6712], ["O", 0.7329, 0.0092, 0.9581], ["O", 0.7931, 0.0519, 0.7089], ["O", 0.0318, 0.5188, 0.6496], ["O", 0.7609, 0.305, 0.6603], ["O", 0.3926, 0.9264, 0.8913], ["Nd", 0.1669, 0.3483, 0.6632], ["O", 0.7403, 0.5278, 0.9562], ["O", 0.8891, 0.1943, 0.586], ["O", 0.5547, 0.3029, 0.7138], ["O", 0.0668, 0.7554, 0.9588], ["Nd", 0.2724, 0.9888, 0.4599], ["O", 0.377, 0.3705, 0.4072], ["Nd", 0.7661, 0.2125, 0.5373], ["O", 0.9884, 0.2271, 0.5108], ["Nd", 0.0626, 0.0921, 0.5619], ["Nd", 0.7532, 0.2099, 0.9277], ["O", 0.7621, 0.4242, 0.5278], ["O", 0.3955, 0.8698, 0.503], ["O", 0.617, 0.6459, 0.5027], ["Nd", 0.8702, 0.8289, 0.5994], ["O", 0.2713, 0.7814, 0.4365], ["O", 0.7326, 0.3473, 0.8765], ["O", 0.5254, 0.9569, 0.7325], ["Nd", 0.2593, 0.7782, 0.9183], ["O", 0.437, 0.6942, 0.5806], ["O", 0.4708, 0.9526, 0.4305], ["O", 0.4356, 0.1081, 0.7998], ["O", 0.2203, 0.2041, 0.4347], ["O", 0.6887, 0.9225, 0.6255], ["O", 0.4352, 0.0978, 0.6505], ["O", 0.9021, 0.6303, 0.4946], ["O", 0.1232, 0.1815, 0.6256], ["O", 0.964, 0.4509, 0.4329], ["O", 0.2115, 0.0143, 0.9586], ["O", 0.001, 0.4242, 0.8813], ["Nd", 0.5129, 0.0076, 0.5958], ["O", 0.8524, 0.8073, 0.9028], ["Nd", 0.9646, 0.8363, 0.4939], ["Nd", 0.8424, 0.6121, 0.7739], ["O", 0.8879, 0.9573, 0.5415], ["Nd", 0.9198, 0.8865, 0.843], ["Nd", 0.4976, 0.6087, 0.8322], ["O", 0.5142, 0.714, 0.6946], ["Nd", 0.5422, 0.299, 0.6446], ["O", 0.263, 0.5413, 0.9496], ["Nd", 0.0578, 0.6907, 0.6858], ["Nd", 0.9982, 0.9798, 0.9321], ["Nd", 0.8588, 0.5859, 0.8933], ["Nd", 0.5325, 0.5262, 0.7383], ["O", 0.5976, 0.5085, 0.6286], ["O", 0.746, 0.5024, 0.7202], ["O", 0.2962, 0.9677, 0.5863], ["Nd", 0.5457, 0.2661, 0.8404], ["O", 0.5582, 0.2502, 0.9616], ["O", 0.6366, 0.64, 0.8857], ["O", 0.0144, 0.9481, 0.629], ["O", 0.8946, 0.3975, 0.7828], ["O", 0.3723, 0.8765, 0.9871], ["O", 0.18, 0.8862, 0.7872], ["Nd", 0.1062, 0.3635, 0.765], ["Nd", 0.6123, 0.5671, 0.561], ["Nd", 0.0023, 0.2393, 0.4475], ["O", 0.3066, 0.2024, 0.8776], ["O", 0.7773, 0.2752, 0.4413], ["Nd", 0.7505, 0.5186, 0.4621], ["O", 0.7114, 0.7222, 0.4325], ["O", 0.8664, 0.3594, 0.9874], ["Nd", 0.2682, 0.7991, 0.5497], ["O", 0.0393, 0.0114, 0.4377], ["O", 0.0777, 0.1563, 0.7999], ["O", 0.5895, 0.1149, 0.8936], ["O", 0.1217, 0.9044, 0.8794], ["O", 0.6253, 0.121, 0.408], ["Nd", 0.2234, 0.9988, 0.6492], ["Nd", 0.7983, 0.519, 0.6545], ["Nd", 0.7704, 0.2835, 0.7352], ["O", 0.5932, 0.1892, 0.5791], ["O", 0.8925, 0.0913, 0.8832], ["O", 0.8747, 0.8953, 0.775], ["Nd", 0.2598, 0.0307, 0.8363]]}, "structure_after_r2scan": {"lattice_angstrom": [[10.88, 0.0, 0.0], [0.0, 10.88, 0.0], [0.0, 0.0, 34.386]], "sites_fractional": [["Si", 0.9798, 0.9693, 0.3976], ["Si", 0.2707, 0.2643, 0.3968], ["Si", 0.0181, 0.5144, 0.3971], ["Si", 0.221, 0.7234, 0.3951], ["Si", 0.524, 0.0193, 0.394], ["Si", 0.7256, 0.2294, 0.3997], ["Si", 0.4747, 0.4728, 0.3964], ["Si", 0.7678, 0.7716, 0.394], ["Si", 0.1265, 0.3731, 0.3574], ["Si", 0.3764, 0.1244, 0.3564], ["Si", 0.1217, 0.8707, 0.3561], ["Si", 0.3722, 0.6208, 0.3574], ["Si", 0.6233, 0.3711, 0.358], ["Si", 0.8754, 0.1244, 0.3601], ["Si", 0.6287, 0.8779, 0.3545], ["Si", 0.8744, 0.6216, 0.3575], ["Si", 0.9994, 0.2484, 0.3181], ["Si", 0.249, 0.9989, 0.3173], ["Si", 0.9968, 0.747, 0.3162], ["Si", 0.2488, 0.4985, 0.3164], ["Si", 0.5002, 0.2495, 0.3163], ["Si", 0.7535, 0.0034, 0.3162], ["Si", 0.4987, 0.7486, 0.3174], ["Si", 0.748, 0.4979, 0.3177], ["Si", 0.125, 0.125, 0.2768], ["Si", 0.375, 0.375, 0.2768], ["Si", 0.125, 0.625, 0.2768], ["Si", 0.375, 0.875, 0.2768], ["Si", 0.625, 0.125, 0.2768], ["Si", 0.875, 0.375, 0.2768], ["Si", 0.625, 0.625, 0.2768], ["Si", 0.875, 0.875, 0.2768], ["Si", 0.0, 0.0, 0.2373], ["Si", 0.25, 0.25, 0.2373], ["Si", 0.0, 0.5, 0.2373], ["Si", 0.25, 0.75, 0.2373], ["Si", 0.5, 0.0, 0.2373], ["Si", 0.75, 0.25, 0.2373], ["Si", 0.5, 0.5, 0.2373], ["Si", 0.75, 0.75, 0.2373], ["Si", 0.125, 0.375, 0.1977], ["Si", 0.375, 0.125, 0.1977], ["Si", 0.125, 0.875, 0.1977], ["Si", 0.375, 0.625, 0.1977], ["Si", 0.625, 0.375, 0.1977], ["Si", 0.875, 0.125, 0.1977], ["Si", 0.625, 0.875, 0.1977], ["Si", 0.875, 0.625, 0.1977], ["Si", 0.0, 0.25, 0.1582], ["Si", 0.25, 0.0, 0.1582], ["Si", 0.0, 0.75, 0.1582], ["Si", 0.25, 0.5, 0.1582], ["Si", 0.5, 0.25, 0.1582], ["Si", 0.75, 0.0, 0.1582], ["Si", 0.5, 0.75, 0.1582], ["Si", 0.75, 0.5, 0.1582], ["Si", 0.125, 0.125, 0.1186], ["Si", 0.375, 0.375, 0.1186], ["Si", 0.125, 0.625, 0.1186], ["Si", 0.375, 0.875, 0.1186], ["Si", 0.625, 0.125, 0.1186], ["Si", 0.875, 0.375, 0.1186], ["Si", 0.625, 0.625, 0.1186], ["Si", 0.875, 0.875, 0.1186], ["Si", 0.9976, 0.0034, 0.0804], ["Si", 0.247, 0.2518, 0.0764], ["Si", 0.0055, 0.497, 0.0763], ["Si", 0.2509, 0.7485, 0.0798], ["Si", 0.5012, 0.001, 0.0778], ["Si", 0.7466, 0.2519, 0.08], ["Si", 0.4975, 0.506, 0.0792], ["Si", 0.752, 0.7448, 0.0773], ["Si", 0.1243, 0.372, 0.0315], ["Si", 0.3771, 0.1284, 0.0371], ["Si", 0.1268, 0.879, 0.0435], ["Si", 0.3709, 0.626, 0.0377], ["Si", 0.63, 0.3872, 0.0413], ["Si", 0.8662, 0.1224, 0.0414], ["Si", 0.6221, 0.8688, 0.0381], ["Si", 0.8846, 0.6247, 0.0358], ["Si", 0.9657, 0.2541, 0.9982], ["Si", 0.2596, 0.9816, 0.001], ["Si", 0.9996, 0.7756, 0.0002], ["Si", 0.2759, 0.4874, 0.9931], ["Si", 0.4915, 0.2818, 0.0028], ["Si", 0.7701, 0.9717, 0.0012], ["Si", 0.472, 0.7729, 0.9982], ["Si", 0.7752, 0.4804, 0.9979], ["Nd", 0.8965, 0.2759, 0.8429], ["Nd", 0.9489, 0.5538, 0.5458], ["O", 0.4464, 0.439, 0.8786], ["O", 0.1456, 0.9632, 0.5162], ["O", 0.5306, 0.5323, 0.4354], ["O", 0.939, 0.6761, 0.8337], ["O", 0.3895, 0.3848, 0.9868], ["O", 0.357, 0.4359, 0.6515], ["O", 0.9736, 0.1781, 0.9582], ["O", 0.6448, 0.6476, 0.7844], ["O", 0.7166, 0.2005, 0.7983], ["Nd", 0.218, 0.4311, 0.8812], ["O", 0.2806, 0.6542, 0.8679], ["Nd", 0.6395, 0.8738, 0.9016], ["O", 0.8921, 0.8832, 0.9922], ["O", 0.5084, 0.7309, 0.9543], ["Nd", 0.6845, 0.8749, 0.6927], ["O", 0.8756, 0.8666, 0.4108], ["O", 0.0615, 0.7309, 0.5506], ["O", 0.8151, 0.6339, 0.5893], ["O", 0.6951, 0.8984, 0.8408], ["O", 0.2561, 0.3102, 0.7261], ["Nd", 0.4922, 0.7464, 0.4574], ["O", 0.3627, 0.6743, 0.7777], ["O", 0.0571, 0.608, 0.7504], ["Nd", 0.0489, 0.0394, 0.7547], ["O", 0.5139, 0.4292, 0.7971], ["Nd", 0.4094, 0.1637, 0.7343], ["Nd", 0.4104, 0.635, 0.6453], ["O", 0.9923, 0.2326, 0.7142], ["Nd", 0.9011, 0.1525, 0.6576], ["Nd", 0.3607, 0.8334, 0.7345], ["Nd", 0.5284, 0.5263, 0.931], ["O", 0.1185, 0.6213, 0.409], ["O", 0.8588, 0.7449, 0.6728], ["Nd", 0.6702, 0.0033, 0.7864], ["O", 0.2412, 0.0192, 0.7179], ["O", 0.1947, 0.4665, 0.818], ["Nd", 0.3989, 0.1161, 0.9252], ["Nd", 0.1682, 0.6797, 0.8095], ["O", 0.2494, 0.7735, 0.6743], ["O", 0.7283, 0.0058, 0.9572], ["O", 0.7772, 0.0622, 0.7059], ["O", 0.0306, 0.513, 0.6583], ["O", 0.7658, 0.3161, 0.6627], ["O", 0.3797, 0.9377, 0.8905], ["Nd", 0.1722, 0.3505, 0.6672], ["O", 0.7308, 0.5262, 0.9553], ["O", 0.8883, 0.2038, 0.5916], ["O", 0.5569, 0.3103, 0.716], ["O", 0.0679, 0.7648, 0.9586], ["Nd", 0.265, 0.9836, 0.4607], ["O", 0.3719, 0.3691, 0.4097], ["Nd", 0.7652, 0.2323, 0.544], ["O", 0.9752, 0.2279, 0.5144], ["Nd", 0.0515, 0.0972, 0.5666], ["Nd", 0.7423, 0.2049, 0.9261], ["O", 0.7566, 0.439, 0.531], ["O", 0.3856, 0.8629, 0.5022], ["O", 0.6007, 0.6449, 0.5033], ["Nd", 0.8654, 0.8399, 0.6044], ["O", 0.2712, 0.7835, 0.4353], ["O", 0.7263, 0.3469, 0.8765], ["O", 0.5299, 0.9596, 0.7356], ["Nd", 0.2518, 0.79, 0.917], ["O", 0.431, 0.6875, 0.5821], ["O", 0.4666, 0.956, 0.4323], ["O", 0.4288, 0.1176, 0.801], ["O", 0.2121, 0.2007, 0.4357], ["O", 0.6783, 0.9125, 0.6274], ["O", 0.4326, 0.1159, 0.6562], ["O", 0.886, 0.6526, 0.4954], ["O", 0.1284, 0.1859, 0.6296], ["O", 0.9654, 0.4508, 0.4364], ["O", 0.2056, 0.019, 0.9586], ["O", 0.993, 0.4305, 0.8804], ["Nd", 0.5137, 0.0268, 0.6038], ["O", 0.8446, 0.8089, 0.9042], ["Nd", 0.9693, 0.8506, 0.4993], ["Nd", 0.8468, 0.5981, 0.7767], ["O", 0.8848, 0.9605, 0.5472], ["Nd", 0.9115, 0.8875, 0.8434], ["Nd", 0.4875, 0.6033, 0.8322], ["O", 0.5144, 0.718, 0.6976], ["Nd", 0.5466, 0.3146, 0.6484], ["O", 0.2656, 0.5416, 0.9491], ["Nd", 0.0589, 0.6886, 0.6902], ["Nd", 0.9889, 0.9796, 0.9312], ["Nd", 0.8454, 0.5915, 0.8916], ["Nd", 0.5404, 0.5318, 0.7403], ["O", 0.6002, 0.5197, 0.6312], ["O", 0.7496, 0.5065, 0.7212], ["O", 0.3132, 0.9648, 0.5926], ["Nd", 0.5406, 0.2722, 0.8403], ["O", 0.554, 0.243, 0.9618], ["O", 0.6272, 0.646, 0.8852], ["O", 0.0151, 0.9627, 0.6287], ["O", 0.8952, 0.3952, 0.7845], ["O", 0.3635, 0.876, 0.9876], ["O", 0.1769, 0.8968, 0.7901], ["Nd", 0.1073, 0.3666, 0.7691], ["Nd", 0.6181, 0.5875, 0.5648], ["Nd", 0.9947, 0.2399, 0.4515], ["O", 0.2953, 0.2146, 0.8794], ["O", 0.7774, 0.2792, 0.4413], ["Nd", 0.7371, 0.5307, 0.4656], ["O", 0.6986, 0.7229, 0.4324], ["O", 0.8596, 0.3589, 0.9871], ["Nd", 0.2723, 0.8085, 0.5525], ["O", 0.0333, 0.0099, 0.4406], ["O", 0.0853, 0.1716, 0.8037], ["O", 0.583, 0.1121, 0.8932], ["O", 0.1111, 0.909, 0.88], ["O", 0.6235, 0.1225, 0.4092], ["Nd", 0.2222, 0.004, 0.6515], ["Nd", 0.8018, 0.5255, 0.6567], ["Nd", 0.7712, 0.2883, 0.7355], ["O", 0.5946, 0.2058, 0.5852], ["O", 0.8834, 0.0911, 0.8827], ["O", 0.8771, 0.9348, 0.7778], ["Nd", 0.2578, 0.0412, 0.8378]]}, "definitions": "The barrier for holes is the channel's valence edge less the insulator's, and that for electrons is the insulator's conduction edge less the channel's. By our own rule, the glass's valence edge passes over one filled level for every 20 anions, which in oxides usually puts it 0.2 to 0.7 eV under the highest, and with nitrogen can put it further. Its conduction edge passes over up to as many empty levels that are spread over fewer than ten atoms.", "run_times": ["r²SCAN and HSE06 on the channel's crystal in our DFT code (8 atoms): 26 s on 16 vCPUs (Intel Xeon).", "melt, quench and vibrations of the glass with PET-MAD, 6 runs (95 atoms): 1,860 to 2,078 s each on 4 vCPUs (AMD EPYC).", "r²SCAN relaxation of the glass in our DFT code, 6 runs (95 atoms): 143 to 691 s each on 16 vCPUs (AMD EPYC, Intel Xeon).", "levels of the glass in our DFT code, once with HSE06 and twice with dielectric-dependent PBE0, 6 runs (95 atoms): 255 to 420 s each on 16 vCPUs (AMD EPYC, Intel Xeon).", "melt and quench of the insulator on the channel with PET-MAD, 10 runs (209 atoms): 491 to 1,402 s each on 16 vCPUs (AMD EPYC, Intel Xeon).", "r²SCAN relaxation of the stack in our DFT code, 10 runs (209 atoms): 142 to 438 s each on 16 vCPUs (AMD EPYC, Intel Xeon)."]}